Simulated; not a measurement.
{"formula": "SrYSi2", "space_group": "Amm2", "property": "a calculation that gave no result", "of": {"calculation": "the spins' linear response", "settings": {"transition": "Néel", "functional": "r2SCAN"}}, "method": {"name": "the spins' linear response, for the crystal as relaxed in r²SCAN", "program": "dft"}, "caution": "The crystal's structure or ground state is in some doubt; see the notes after the results.", "structure": {"cell": {"a": 3.908, "b": 4.477, "c": 11.213}, "sites": [["Sr", "2a", 0, 0, 0], ["Y", "2b", 0.5, 0, 0.2801], ["Si", "2a", 0, 0, 0.7209], ["Si", "2b", 0.5, 0, 0.5868]], "relaxed_in": "r²SCAN", "starting_structure": "a calculated one from the Open Quantum Materials Database"}, "ground_state": {"method": "r²SCAN", "program": "dft", "energy_above_hull_meV_per_atom": 103, "magnetic_order": "antiferromagnetic"}, "notes_on_the_results": {"notes": ["The calculation in r²SCAN gave no ordering temperature. The response couldn't be completed, as happens where a moment dies on the finer mesh or the state is unstable, so there are no values.", "The remaining notes are on the crystal's structure and ground state.", "Only some starts reach its moments, and DFT often gives such a metal moments that the real one lacks, so this one's may not be real."]}, "run_times": {"this_calculation": ["r²SCAN single point (8 atoms, 72 k-points, spin-polarised, light settings): 19 s on 4 vCPUs (Intel Xeon).", "r²SCAN single point with exchange couplings, stopped by an error (8 atoms, 486 k-points, spin-polarised): 2.0 min on 16 vCPUs (Intel Xeon).", "Together these used 34 vCPU-minutes."]}}